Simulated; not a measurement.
{"material": "an amorphous solid of 38.7% Si₃N₄, 61.3% AlN by moles", "nominal_atomic_percent": {"Al": 15.57, "N": 54.92, "Si": 29.51}, "how_its_cells_were_made": "The learned potential PET-MAD-S 1.6 cooled 6 melts of about 102 atoms (starting temperature 3800 to 4300 K) at 83 to 94 K/ps, with its pressure corrected to DFT's, to 45% of their starting temperature, and then to 300 K in a few ps. VASP, in r²SCAN+rVV10 without spin, then relaxed each glass's atoms and volume at 0 K. Springs kept the hot anions from pairing. So fast a quench leaves more disorder than a real glass has, and the composition may really crystallise or unmix.", "cell": "Number 3 of 6. One cell's values scatter about the glass's.", "atoms_in_the_cell": {"Al": 16, "N": 56, "Si": 30}, "structure": {"method": "A learned potential's quench, last relaxed in r²SCAN+rVV10 by our DFT code.", "cubic_cell_side_angstrom": 10.232, "positions_angstrom": {"Al": [[10.22, 4.62, 1.78], [0.38, 4.86, 7.02], [1.49, 5.89, 9.69], [8.34, 1.26, 5.91], [5.29, 3.95, 6.51], [9.91, 6.72, 4.87], [2.12, 2.25, 5.66], [9.61, 8.04, 8.73], [6.54, 6.74, 4.98], [4.07, 7.07, 6.76], [6.39, 0.97, 1.83], [2.72, 0.84, 2.65], [6.91, 7.74, 0.05], [8.74, 8.76, 6.0], [6.73, 3.11, 3.94], [9.4, 2.84, 9.15]], "N": [[2.7, 7.51, 2.26], [1.42, 4.53, 8.47], [4.89, 5.98, 1.06], [0.29, 8.58, 5.28], [7.43, 6.99, 1.62], [9.08, 0.73, 4.14], [2.1, 1.9, 1.2], [2.96, 4.98, 3.81], [0.96, 0.87, 5.97], [6.07, 1.16, 3.7], [5.36, 7.03, 3.6], [3.09, 7.33, 5.07], [0.52, 1.52, 8.97], [2.74, 7.27, 9.68], [5.19, 3.66, 4.73], [3.73, 5.15, 6.84], [2.99, 2.49, 7.21], [6.87, 4.66, 2.71], [8.38, 9.15, 9.85], [8.96, 0.18, 7.26], [8.22, 7.48, 4.36], [1.37, 3.92, 5.53], [9.83, 8.37, 1.98], [9.99, 6.51, 9.62], [9.78, 0.92, 1.27], [3.64, 3.89, 9.71], [5.17, 8.49, 0.21], [4.03, 9.68, 3.42], [8.97, 4.21, 0.44], [7.71, 2.3, 2.23], [7.7, 2.86, 5.6], [7.18, 6.31, 9.13], [3.64, 0.13, 8.8], [7.91, 1.79, 9.16], [10.16, 3.21, 3.03], [7.22, 9.8, 5.52], [0.44, 5.78, 3.31], [5.45, 2.52, 7.89], [4.15, 3.48, 1.92], [5.83, 7.7, 6.59], [0.8, 9.11, 8.22], [1.71, 9.56, 0.46], [8.59, 7.5, 7.24], [1.74, 4.9, 1.19], [4.66, 0.36, 6.14], [7.57, 9.62, 2.31], [9.28, 5.0, 5.36], [1.36, 10.02, 3.19], [3.26, 1.94, 4.1], [2.94, 8.33, 7.33], [8.94, 4.3, 7.94], [6.76, 5.37, 6.42], [6.37, 3.72, 0.12], [6.33, 9.84, 8.24], [5.67, 1.06, 0.21], [1.14, 6.35, 6.17]], "Si": [[4.16, 1.34, 7.58], [6.3, 2.32, 9.36], [1.31, 8.81, 1.95], [5.09, 9.95, 9.57], [8.12, 4.3, 6.36], [3.88, 7.97, 3.66], [7.11, 6.74, 7.49], [8.7, 5.45, 9.36], [8.97, 9.66, 1.17], [0.17, 4.26, 4.33], [0.42, 0.43, 7.62], [2.08, 5.84, 2.65], [5.9, 9.48, 6.62], [7.9, 0.18, 8.67], [1.04, 0.93, 0.29], [7.52, 3.79, 1.37], [3.95, 7.34, 0.59], [6.11, 6.16, 2.32], [2.41, 8.89, 8.9], [2.51, 5.43, 5.46], [0.48, 10.15, 4.6], [1.77, 7.96, 6.17], [3.95, 3.57, 3.63], [4.87, 4.34, 0.58], [8.34, 7.86, 2.7], [2.95, 3.97, 8.11], [4.54, 0.71, 4.46], [9.3, 1.81, 2.66], [2.74, 3.41, 0.9], [7.4, 0.06, 3.9]]}}, "density": {"method": "The volume that VASP's r²SCAN+rVV10 gave after the learned potential's quench.", "known_error": "It was 4% from the measured density (root mean square) in 45 oxide glasses and dense films.", "g_per_cm3": 3.19}, "thermal_conductivity": {"method": "Calculated by the harmonic theory of Allen and Feldman, in r²SCAN+rVV10 without spin, by our plane-wave PAW DFT code. That relaxed the cell's atoms again at its volume, to 0.003 eV/Å, and found its force constants by perturbation theory, at 500 eV and Γ. They were interpolated to 4×4×4 wavevectors, with the long-ranged forces of the Born charges. A mode's diffusivity sums its couplings to the others by the heat flux, and we gave that sum's delta function a Gaussian's standard deviation of 1.7 meV, which is four spacings of the lower half of the modes. The modes have Bose–Einstein statistics, and the structure is frozen at every temperature. Anharmonicity, the long free paths of sound waves, any electrons' heat and a film's interfaces are left out.", "known_error": "It usually reads low, and it failed its check on films. For about 55 bulk oxide glasses at room temperature, it gave a median 0.8 of the measured value, and 0.65 to 1.1 for eight in ten. About a quarter of those were measured as diffusivities, which we multiplied by our own heat capacities. For 19 oxide and nitride films the median was 0.8 too, but that range was 0.5 to 1.6, and it predicted the changes between one laboratory's films no better than assuming none. In–Zn and In–Ga–Zn oxides read 0.45 to 0.75, and no oxide of Hf or Zr could be checked. Other temperatures are nearly unchecked, and the cold values can be much lower still, as Si₃N₄'s was at 100 K.", "cautions": ["Some of these results are doubtful; see the notes after them."], "at_300_k_w_per_m_k": 1.54, "along_x_y_and_z_at_300_k_w_per_m_k": [1.46, 1.51, 1.66], "by_temperature_w_per_m_k": {"100 K": 0.547, "150 K": 0.901, "200 K": 1.18, "250 K": 1.39, "300 K": 1.54, "400 K": 1.75, "500 K": 1.87, "600 K": 1.95}, "notes_on_the_results": {"cautions": ["In this cell, halving or doubling the Gaussian changes the value at 100 K by 24%."]}}, "dielectric_response": {"method": "Perturbation theory in r²SCAN+rVV10 by our DFT code, on a shifted 2×2×2 mesh, with the ions' part from the harmonic modes at Γ. One soft mode can dominate that part in a cell.", "known_error": "These weren't themselves checked against measurements. In 356 oxide cells both constants were a median 2% above those of a method in VASP, whose static constant erred by about 25% against measured oxides. That one was 1.6 to 1.8 times too high for five of nine films with much La or Zr, and only 0.4 to 0.6 of the four highest measured constants, those of Nb₂O₅, SrTa₂O₆, LaLuO₃ and a bismuth borate.", "electronic_dielectric_constant": 4.37, "static_dielectric_constant": 10.7, "mean_born_charges_e": {"Al": 2.81, "N": -2.55, "Si": 3.27}}, "run_times": ["r²SCAN+rVV10 relaxation, perturbation theory with a field and Allen–Feldman sums in our DFT code (102 atoms): 383 s on 16 vCPUs (AMD EPYC)."]}